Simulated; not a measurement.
{"formula": "InGa2SnS6", "space_group": "C2/c", "property": "plasma frequency and Fermi velocity", "method": {"name": "r²SCAN", "program": "The DFT code and BoltzTraP2 26.3.1", "known_error": "In our tests on 28 metals, its plasma frequencies missed the measured ones by 13% in the median and were mostly too high, most of all in the magnets Fe and FeSn, at 1.7 and 2.6 times the measured."}, "notes": ["BoltzTraP2 interpolated the bands from 7578 irreducible k-points. The sums over the Fermi surface are at 300 K, without spin–orbit coupling. The plasma frequency is Drude's, unscreened. All electrons are taken to have one mean free path λ, which isn't calculated. Correlations that make electrons heavier are left out."], "caution": "Some of these results are doubtful; see the notes after them.", "values": {"plasma_frequency_eV": 1.24, "rms_fermi_velocity_1e5_m_per_s": 2.48, "resistivity_times_mean_free_path_1e-16_ohm_m2": 84.6, "lowest_plasma_frequency_eV": 0.58, "highest_plasma_frequency_eV": 1.83, "resistivity_times_mean_free_path_along_best_axis_1e-16_ohm_m2": 40.4, "resistivity_times_mean_free_path_along_worst_axis_1e-16_ohm_m2": 336}, "structure": {"cell": {"a": 12.229, "b": 11.54, "c": 6.473, "beta": 101.7}, "sites": [["In", "4e", 0, 0.2222, 0.25], ["Ga", "8f", 0.187, 0.0884, 0.7975], ["Sn", "4e", 0, 0.6, 0.25], ["S", "8f", 0.1199, 0.406, 0.1413], ["S", "8f", 0.13, 0.2512, 0.6126], ["S", "8f", 0.1344, 0.0774, 0.1156]], "relaxed_in": "r²SCAN", "starting_structure": "a calculated one from the Alexandria database"}, "ground_state": {"method": "r²SCAN", "program": "dft", "energy_above_hull_meV_per_atom": 86, "magnetic_order": "none"}, "notes_on_the_results": {"notes": ["The plasma frequency is 1.83 eV at 17° from the normal to the bc plane, 0.95 along b and 0.58 at 17° from c, with a root mean square of 1.24. On their own k-mesh, these sums have 0.21 states per eV and atom at the Fermi level.", "The resistivity times λ is 40.4 × 10⁻¹⁶ Ω m² at 17° from the normal to the bc plane, 129 along b and 336 at 17° from c, with a harmonic mean of 84.6.", "In this method it has few carriers, whose number rests on a slight overlap of the bands, so these figures are only rough."]}, "run_times": {"this_property": ["r²SCAN single point with band energies, 17 runs (20 atoms, 120 k-points): from 18 s (bands at 60 k-points) to 2.1 min (bands at 1,372 k-points) on 16 vCPUs (AMD EPYC), summing to 22 min.", "BoltzTraP2, band interpolation and Boltzmann transport, 5 runs (20 atoms, 2 bands): from 2 s (60 irreducible k-points) to 41 s (2,743 irreducible k-points) on 4 vCPUs, summing to 53 s.", "BoltzTraP2, band interpolation and Boltzmann transport (20 atoms, 2 bands, 7,578 irreducible k-points): 2.7 min on 32 vCPUs (AMD EPYC).", "Together these used 7.3 vCPU-hours."]}}